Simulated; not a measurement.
{"formula": "NaMo6Se8", "space_group": "R-3", "property": "relaxed structure and formation energy", "method": {"name": "r²SCAN", "program": "dft", "known_error": "On compounds other than oxides and halides in our tests, it missed measured formation enthalpies by 0.06 eV per atom and volumes by 1.6% on average. Its competing phases and elements may have used any of our builds. Put on one zero, their energies agreed within 0.13 meV per atom in nine of ten, but about one magnetic run in fifty ended in another state."}, "notes": ["A learned potential took the relaxation's first steps, and DFT finished it. No distortion of lower symmetry was looked for, except any that an order of spins or orbitals brings, so the crystal may be unstable against one.", "The hull is built from a list of measured and predicted phases of these elements, in the same method. Most of those were relaxed by a learned potential and then loosely by DFT, which in a few left the potential's cell as it was.", "In our tests the cohesive energies of 22 transition metals missed by 0.4 eV per atom on average, and a compound carries its elements' errors in proportion.", "The states at the Fermi level are averaged over about 0.1 eV.", "A label such as Se1 counts that element's sites, in the structure's order.", "The formation energy is relative to bcc Na, bcc Mo and trigonal Se.", "Our list of phases has no other structure of this formula, so none was compared."], "values": {"formation_energy_eV_per_atom": -0.706, "energy_above_hull_meV_per_atom": 20, "cohesive_energy_eV_per_atom": 4.38, "band_gap_eV": 0.0, "states_at_fermi_level_per_eV_per_atom": 0.58, "unenhanced_sommerfeld_coefficient_mJ_per_K2_per_mol_of_atoms": 1.38, "density_g_per_cm3": 6.36, "volume_Å3_per_atom": 21.43, "magnetic_order": "none", "dimensions_of_bonding": 3, "is_polar": false, "nearest_neighbours_Å": {"Mo–Se": 2.52, "Na–Se": 2.8}, "neighbours": {"Na": "8 Se (2 at 2.80 and 6 at 3.29 Å, the nearest two 180° apart) [NaSe₈ cube]", "Mo": "5 Se at 2.52 to 2.76 Å and 4 Mo (2 at 2.66 and 2 at 2.70 Å)", "Se1": "3 Mo at 2.52 Å and 1 Na at 2.80 Å", "Se2": "4 Mo at 2.57 to 2.76 Å and 1 Na at 3.29 Å"}, "lowest_mixture_of_other_formulas": [{"formula": "MoSe2", "space_group": "R3m", "share_of_atoms": 0.5, "formation_energy_eV_per_atom": -0.749, "structure_is_from": "the Materials Project"}, {"formula": "NaMo3Se3", "space_group": "P6_3/m", "share_of_atoms": 0.467, "formation_energy_eV_per_atom": -0.755, "structure_is_from": "the Materials Project"}, {"formula": "Mo", "share_of_atoms": 0.033}], "energy_above_that_mixture_meV_per_atom": 20}, "measured": ["Measured at 300 K: a = 9.572 Å and c = 11.716 Å (Levi et al., Inorganic Chemistry, 2009; COD 4303149). The relaxed volume is 3.7% larger. In the measured cell, the relaxed fractional coordinates put every atom within 0.13 Å of its measured place. One Na atom's 8 nearest Se in the measured crystal lie at a mean of 3.02 Å, and in the relaxed one the same atoms lie at a mean of 3.17 Å. One Mo atom's 4 nearest Mo in the measured crystal lie at a mean of 2.74 Å, and in the relaxed one the same atoms lie at a mean of 2.68 Å. Either the calculation or the measurement may be at fault, since published coordinates are often much less sure than the cell.", "Measured: volume 20.66 Å³/atom (300 K, diffraction)."], "structure": {"cell": {"a": 9.705, "c": 11.82}, "sites": [["Na", "3a", 0, 0, 0], ["Mo", "18f", 0.0142, 0.1646, 0.406], ["Se", "6c", 0, 0, 0.2365], ["Se", "18f", -0.0088, 0.6262, 0.7491]], "relaxed_in": "r²SCAN", "before_relaxation": {"source": "a measured one from the Crystallography Open Database", "space_group": "R-3", "cell": {"a": 9.572, "c": 11.716}, "sites": [["Na", "3a", 0, 0, 0], ["Mo", "18f", 0.0129, 0.1696, 0.4025], ["Se", "6c", 0, 0, 0.2288], ["Se", "18f", 0.0059, 0.6313, 0.75]]}}, "notes_on_the_results": {"notes": ["Through its 8 Se, Na shares edges with 6 Mo, and corners with 18 Mo. Through its 5 Se, Mo shares edges with 1 Na and 5 Mo, and corners with 3 Na and 4 Mo (Mo–Se–Mo 125 to 135°).", "The relaxed crystal is itself among the listed phases, one from the Materials Project, and the Materials Project or the COD lists a sample in its space group.", "No lower state came from starting with parallel or opposed spins."]}, "run_times": {"relaxation_and_ground_state": ["r²SCAN single point, 11 runs: from 11 s (15 atoms, 108 k-points, light settings) to 3.1 min (30 atoms, 4×4×4 k-mesh, spin-polarised, light settings) on 4 vCPUs, summing to 9.7 min.", "r²SCAN single point (30 atoms, 4×4×4 k-mesh, spin-polarised, light settings): 15 s on 16 vCPUs (AMD EPYC).", "r²SCAN relaxation (15 atoms, 128 k-points, 6 steps): 14 s on 16 vCPUs (AMD EPYC).", "r²SCAN single point with band energies (15 atoms, 128 k-points, bands at 136 k-points): 73 s on 4 vCPUs (Intel Xeon 6975P-C).", "Together these used 52 vCPU-minutes."]}}